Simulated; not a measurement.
{"formula": "Ca2MgSi2O7", "space_group": "P-42_1m", "property": "the elastic constants, and the bulk, shear and Young's moduli", "method": {"name": "small strains, starting from the crystal as relaxed in PBE+D3", "program": "our DFT code", "run_in": "PBE+D3", "as_run": ["Our DFT code strained the relaxed crystal, in PBE+D3."], "in_general": "The cell is strained slightly along each independent direction, its atoms are relaxed, and the elastic constants are read from the stresses, in the ground state's own method and magnetic order. The moduli are Hill's means for a dense polycrystal at 0 K. They say how a perfect crystal gives at first, and nothing of when it yields or breaks. Our DFT code, VASP or ABINIT gives the forces and stresses, and our own scripts fit the constants to them. Outside our DFT code they also relax the atoms, and they correct VASP's stress for its cutoff."}, "notes": ["Our DFT code strained the relaxed crystal, in PBE+D3."], "structure": {"cell": {"a": 7.832, "c": 4.997}, "sites": [["Ca", "4e", 0.1684, 0.6684, 0.4962], ["Mg", "2a", 0, 0, 0], ["Si", "4e", 0.3585, 0.8585, 0.0693], ["O", "2c", 0, 0.5, 0.8123], ["O", "4e", 0.3575, 0.8575, 0.747], ["O", "8f", 0.0821, 0.1836, 0.7783]], "relaxed_in": "PBE+D3", "starting_structure": "a calculated one from the Materials Project"}, "values": {"bulk_modulus_in_GPa": 92, "shear_modulus_in_GPa": 37, "Young's_modulus_in_GPa": 99}, "notes_on_the_results": {"notes": ["Elastic constants in GPa (atoms relaxed under strains of about 1%, x along a and y in the plane of a and b): C₁₁ = 149, C₁₂ = 84.4, C₁₃ = 51.4, C₃₃ = 156, C₄₄ = 25.9, C₆₆ = 59.6.", "A polycrystal, by Hill's mean: bulk modulus 91.7 GPa, shear modulus 37.5 GPa, Young's modulus 99.0 GPa, Poisson's ratio 0.32."]}, "run_times": {"this_calculation": ["Our DFT code, PBE+D3 relaxation in a fixed cell for the elastic constants, 4 runs (24 atoms, 72 k-points): from 29 s (6 steps) to 72 s (8 steps) on 16 vCPUs, summing to 3.2 min.", "Our DFT code, PBE+D3 relaxation in a fixed cell for the elastic constants (24 atoms, 72 k-points, 4 steps): 45 s on 4 vCPUs (Intel Xeon).", "Together these used 55 vCPU-minutes."]}}